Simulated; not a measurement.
{"title": "SnH₂* → SnH* + H*, bridging neighbouring atoms of two dimers in one row (Ge and Ge) on Si(001)-2×1, with its top layer of Ge", "sort": "decomposition of an adsorbed fragment", "process": "epitaxy on Si from the vapour, or its doping, pretreatment or contamination", "equation": "SnH₂* → SnH* + H*", "surface": "Si(001)-2×1, with its top layer of Ge: rows of dimers, eight to a cell. It is clean but for the reacting site. The site is neighbouring atoms of two dimers in one row (Ge and Ge), which the group bridges. In the equation, * marks a group on the surface.", "series": [{"series": "decomposition of an adsorbed fragment, as the reaction changes (crystal: Si; face: (001)-2×1; cover of the other sites: none; top layers: with its top layer of Ge; bridging neighbouring atoms of two dimers in one row (Ge and Ge))", "what_changes": "the reaction", "here": "SnH₂* → SnH* + H*"}, {"series": "decomposition of an adsorbed fragment, as the site changes (reaction: SnH₂* → SnH* + H*; crystal: Si; face: (001)-2×1; cover of the other sites: none; top layers: with its top layer of Ge)", "what_changes": "the site", "here": "bridging neighbouring atoms of two dimers in one row (Ge and Ge)"}, {"series": "decomposition of an adsorbed fragment, as the top layers change (reaction: SnH₂* → SnH* + H*; crystal: Si; face: (001)-2×1; cover of the other sites: none; site: neighbouring atoms of two dimers in one row, bridged)", "what_changes": "the top layers", "here": "with its top layer of Ge, bridging neighbouring atoms of two dimers in one row (Ge and Ge)"}], "method": {"slab": "The slab has 7 atomic layers, and was built at the bulk's r²SCAN+rVV10 lattice constants. Its lowest two layers are held, as is the underside's ending of H. The top's reconstruction and cover were chosen, and weren't tested against others. For this record DFT relaxed all but the 64 held atoms of the slab's 147 (SnGe₁₆Si₉₆H₃₄), in a periodic cell of 15.37 by 15.37 Å at 90° (2.36 nm²) that is 25 Å high. Any DFT that went into making the slab beforehand, as for its lattice constants, was done in our DFT code, another plane-wave PAW code.", "dft": "Plane-wave PAW DFT in VASP 6.6.1, with a cutoff of 500 eV, the single k-point (0.25, 0.25), Gaussian smearing of 0.02 eV and a dipole correction. The PAW datasets are VASP's Ge_d, H_GW, Si and Sn_d, whose projectors are applied in real space on slabs. Structures were converged on r²SCAN+rVV10's own forces, to 0.03 eV/Å unless a doubt says otherwise, by our optimiser, in which a learned potential only chooses the next point. Each energy is then a single point from a fresh start, with its total moment held at a whole number. Where a closed shell on a slab had orbitals that polarise easily, or a narrow gap, a start with opposed moments was tried too, and a triplet if that won, if the gap was narrow or, in r²SCAN+rVV10, if one atom had filled and empty levels close together. A molecule with a small gap was tried at other total moments. Other methods began from r²SCAN+rVV10's moments, and on a slab kept an open shell's total. The lowest state is given, and that search can miss a lower one. The values in HSE06-D3(BJ), rev-vdW-DF2 and RPBE are such single points on r²SCAN+rVV10's structures, and not those methods' own minima or saddles. RPBE has no dispersion term, so can put a state that dispersion binds, as it does a large adsorbed molecule, far too high. Short launches in RPBE start each run, seed its spins, and print the charges of r²SCAN+rVV10's orbitals, which they then hold still. Their energies and forces, of which VASP can warn, aren't used.", "search": "Paths were searched with the potential PET-MAD (PET-MAD-S 1.6, learned from r²SCAN without spin), with D3(BJ) added. From 4 choices of reacting atoms it relaxed 112 poses with the bonds half made, tried to climb from 16 of them to saddles, and drove the bonds from 10 other starts, and found 12 paths, repeats included. The choices were of these sorts: the group's H moves to a surface Ge atom that is bonded to its site; the group's H moves to a surface Ge atom that is three or more bonds from its site. 4 of the lowest paths were then tried in DFT. The record gives one that runs downhill from the gas if there is one, and otherwise the lowest, preferring those without side reactions. Each saddle has a negative curvature in DFT, and was followed down on both sides. A lower path, or another reaction altogether, may exist.", "zero_point_terms": "They are harmonic, from the vibrations of 8 atoms at and around the reacting bonds, with all the others held. Each is for r²SCAN+rVV10's own states, and needn't suit a method whose value is between others. DFT's are from central differences of 0.03 Å, which soften the turning of an X–H, so that a free H₂'s or HF's reads up to about 200i cm⁻¹. "}, "known_errors": ["This sort of step missed our check against measurements. Against a barrier that we estimated from the measured lifetime of SiH₃ on Si(001) and an assumed prefactor, with zero-point terms added and the lowest of our mechanisms, r²SCAN+rVV10 was 0.34 eV too low (36% of its size). On the same structures the error was 0.34 eV (37%) in HSE06-D3(BJ), 0.53 eV (56%) in rev-vdW-DF2, 0.40 eV (43%) in RPBE. These checks, and any counts of repeated searches, are from calculations in our DFT code, another code. On our DFT code's structures for 81 cases, VASP's barriers and energies differed from that code's by a mean 0.016 eV in r²SCAN+rVV10 (1.4% of their mean size), by 0.009 eV or less in HSE06-D3(BJ) and RPBE (under 1%), and by 0.031 eV in rev-vdW-DF2 (3%). In the 38 quickest of 64 cases that were repeated whole, r²SCAN+rVV10's values differed by a median 0.013 eV (1%). But three of those searches ended with another path or site, and had values up to fourfold, or 1.5 eV, apart.", "In 94 random steps of this kind, a second search with two to four times the tries found a path more than 0.1 eV lower, or one with no barrier, in 6, where barriers averaged 1.0 eV. Six slower ones hadn't ended, and neither search can find a mechanism that wasn't among its routes.", "In our DFT code, a finer k-mesh moved barriers and reaction energies by under 0.01 eV on average (under 1%), and by 0.17 eV at most.", "Energies are electronic ones, extrapolated to no smearing, with no zero-point, thermal or entropy terms and no spin–orbit coupling. They hold for this slab and coverage, and the slab's size wasn't varied for this case."], "reacting_bonds": {"site_and_mechanism": "the group's H moves to a surface Ge atom that is bonded to its site", "bonds_to_form": ["H147–Ge12"], "bonds_to_break": ["Sn145–H147"]}, "outcome": "One saddle was found on the path.", "values": [{"quantity": "barrier", "definition": "The energy of the saddle less that of the surface before the step.", "eV": {"r²SCAN+rVV10": 0.53, "HSE06-D3(BJ)": 0.6, "rev-vdW-DF2": 0.47, "RPBE": 0.53}, "agreement": "The slab's 3 methods with dispersion span 0.13 eV, or 25% of r²SCAN+rVV10's value.", "zero_point_term_to_add_eV": {"r²SCAN+rVV10": -0.05}}, {"quantity": "reverse barrier", "definition": "The energy of the saddle less that of the path's end.", "eV": {"r²SCAN+rVV10": 0.87, "HSE06-D3(BJ)": 0.87, "rev-vdW-DF2": 0.83, "RPBE": 0.8}, "agreement": "The slab's 3 methods with dispersion span 0.04 eV, or 5% of r²SCAN+rVV10's value.", "zero_point_term_to_add_eV": {"r²SCAN+rVV10": -0.07}}, {"quantity": "reaction energy", "definition": "The energy of the path's end less that of the surface before the step. It's negative where the step releases energy. The product is the minimum in which this path ends, and may not be the lowest.", "eV": {"r²SCAN+rVV10": -0.34, "HSE06-D3(BJ)": -0.28, "rev-vdW-DF2": -0.36, "RPBE": -0.27}, "agreement": "The slab's 3 methods with dispersion agree on the sign, and span 0.08 eV, or 24% of r²SCAN+rVV10's value. RPBE, without dispersion, has the same sign as r²SCAN+rVV10.", "zero_point_term_to_add_eV": {"r²SCAN+rVV10": 0.02}}, {"quantity": "reaction energy to the lowest product found", "definition": "The same equation's energy, to the lowest product of a separate search over sites and conformers, which a learned potential proposed and DFT relaxed. No path to that product was calculated. This case's series take this value. Its route or site, before it relaxed: the group's H moves to a surface Ge atom that is bonded to its site. In it Ge12 is bonded to H147, Si24, Si28 and Ge11; Sn145 is bonded to H146, Ge11, Ge15 and Si27; H147 is bonded to Ge12.", "eV": {"r²SCAN+rVV10": -0.75, "HSE06-D3(BJ)": -0.72, "rev-vdW-DF2": -0.74, "RPBE": -0.59}, "agreement": "The slab's 3 methods with dispersion agree on the sign, and span 0.03 eV, or 4% of r²SCAN+rVV10's value. RPBE, without dispersion, has the same sign as r²SCAN+rVV10."}], "rate_constants": {"about": "log₁₀ of rates in s⁻¹ over one saddle at one site, by harmonic transition-state theory. Each takes its method's energies, and r²SCAN+rVV10's quantum vibrations of the atoms that the zero-point terms cover, with those under 50 cm⁻¹ raised to that. The spread is that of the methods with dispersion. It isn't the whole error, since tunnelling, other paths, anharmonic motion and the other atoms' entropy are left out. None is given where a barrier is too low for the theory, or from a molecule that the method binds by under 3kT. They haven't been checked against measurements, and aren't rates of growth or etching.", "tables": [{"of": "From the surface before the step over the saddle.", "rates": [{"celsius": 400, "log10_per_second": {"r²SCAN+rVV10": 9.0, "HSE06-D3(BJ)": 8.5, "rev-vdW-DF2": 9.5, "RPBE": 9.0}, "spread_in_decades": 1.0}, {"celsius": 600, "log10_per_second": {"r²SCAN+rVV10": 9.8, "HSE06-D3(BJ)": 9.5, "rev-vdW-DF2": 10.2, "RPBE": 9.8}, "spread_in_decades": 0.7}, {"celsius": 800, "log10_per_second": {"r²SCAN+rVV10": 10.4, "HSE06-D3(BJ)": 10.1, "rev-vdW-DF2": 10.7, "RPBE": 10.4}, "spread_in_decades": 0.6}, {"celsius": 1000, "log10_per_second": {"r²SCAN+rVV10": 10.7, "HSE06-D3(BJ)": 10.5, "rev-vdW-DF2": 11.0, "RPBE": 10.7}, "spread_in_decades": 0.5}]}, {"of": "Backwards from the path's end over the saddle.", "rates": [{"celsius": 400, "log10_per_second": {"r²SCAN+rVV10": 6.6, "HSE06-D3(BJ)": 6.6, "rev-vdW-DF2": 6.9, "RPBE": 7.2}, "spread_in_decades": 0.3}, {"celsius": 600, "log10_per_second": {"r²SCAN+rVV10": 8.1, "HSE06-D3(BJ)": 8.1, "rev-vdW-DF2": 8.3, "RPBE": 8.5}, "spread_in_decades": 0.2}, {"celsius": 800, "log10_per_second": {"r²SCAN+rVV10": 9.0, "HSE06-D3(BJ)": 9.0, "rev-vdW-DF2": 9.2, "RPBE": 9.3}, "spread_in_decades": 0.2}, {"celsius": 1000, "log10_per_second": {"r²SCAN+rVV10": 9.6, "HSE06-D3(BJ)": 9.6, "rev-vdW-DF2": 9.7, "RPBE": 9.9}, "spread_in_decades": 0.1}]}]}, "notes": ["The search met a form of the surface 0.10 eV below the one that it began from, and energies count from the lower. A state that doesn't share that form may be too high by about as much.", "HSE06-D3(BJ)'s exact exchange is on VASP's coarser grid (PRECFOCK = Fast). "], "states": {"about": "All of these are r²SCAN+rVV10's, unless a key names another method. An atom's number is its place in the cell, and a bonded neighbour is any atom within about 1.3 times the sum of the covalent radii, which at a saddle can be a mere contact. Energies count from the surface before the step, with any arriving gas far away. An imaginary wavenumber is from DFT's curvature along a direction that the optimiser's model gave, so its size is roughly a lower limit. Stiff vibrations are the harmonic ones above 1300 cm⁻¹, of the atoms around the reacting bonds alone. A slab's gap and edges are those of the whole thin slab at its k-points, surface states and underside included, so they aren't the material's own. Those points omit Γ, so they can overstate even the slab's gap, and serve only to compare states. The dipole is the whole cell's, and is positive where its positive end is on top. Bader's charges are left out where their basins were doubtful, and on a slab with covalent bonds between like atoms, where their signs can mislead. Hirshfeld's are on another scale, and are usually several times smaller. ", "in_order": [{"state": "the surface before the step", "is": "a minimum", "energy_eV": 0.0, "lengths_Å": {"H147–Ge12": 4.9, "Sn145–H147": 1.72}, "stiff_vibrations_per_cm": [1830, 1856], "bonded_neighbours_Å": {"Ge12": "Si28 2.35, Si24 2.36, Ge11 2.49", "Sn145": "H147 1.72, H146 1.73, Ge15 2.69, Ge11 2.72", "H147": "Sn145 1.72"}, "hirshfeld_charges_e": {"Ge12": 0.11, "Sn145": 0.27, "H147": -0.09}, "gap_eV": {"r²SCAN+rVV10": 0.8, "HSE06-D3(BJ)": 1.14}, "band_edges_from_the_vacuum_eV": {"r²SCAN+rVV10": {"highest_filled": -5.21, "lowest_empty": -4.41}, "HSE06-D3(BJ)": {"highest_filled": -5.3, "lowest_empty": -4.16}}, "dipole_e_Å": 0.03}, {"state": "the path's start", "is": "a minimum", "energy_eV": 0.0, "lengths_Å": {"H147–Ge12": 4.9, "Sn145–H147": 1.72}, "stiff_vibrations_per_cm": [1830, 1856], "bonded_neighbours_Å": {"Ge12": "Si28 2.35, Si24 2.36, Ge11 2.49", "Sn145": "H147 1.72, H146 1.73, Ge15 2.69, Ge11 2.72", "H147": "Sn145 1.72"}, "hirshfeld_charges_e": {"Ge12": 0.11, "Sn145": 0.27, "H147": -0.09}, "gap_eV": {"r²SCAN+rVV10": 0.8, "HSE06-D3(BJ)": 1.14}, "dipole_e_Å": 0.03}, {"state": "the saddle", "is": "a saddle", "energy_eV": 0.53, "lengths_Å": {"H147–Ge12": 2.16, "Sn145–H147": 1.87}, "angles_deg": {"Sn145–H147–Ge12": 114}, "imaginary_wavenumber_per_cm": 224, "stiff_vibrations_per_cm": [1747], "bonded_neighbours_Å": {"Ge12": "Si28 2.38, Si24 2.41, Ge11 2.49", "Sn145": "H146 1.75, H147 1.87, Ge11 2.68, Ge15 2.83", "H147": "Sn145 1.87"}, "hirshfeld_charges_e": {"Ge12": 0.1, "Sn145": 0.28, "H147": -0.1}, "gap_eV": {"r²SCAN+rVV10": 0.88, "HSE06-D3(BJ)": 1.24}, "dipole_e_Å": 0.05}, {"state": "the path's end", "is": "a minimum", "energy_eV": -0.34, "lengths_Å": {"H147–Ge12": 1.54, "Sn145–H147": 4.06}, "stiff_vibrations_per_cm": [1700, 2064], "bonded_neighbours_Å": {"Ge12": "H147 1.54, Si24 2.38, Si28 2.39, Ge11 2.52", "Sn145": "H146 1.77, Ge11 2.70, Ge15 2.77, Si27 3.11", "H147": "Ge12 1.54"}, "hirshfeld_charges_e": {"Ge12": 0.05, "Sn145": 0.2, "H147": -0.06}, "gap_eV": {"r²SCAN+rVV10": 0.76, "HSE06-D3(BJ)": 1.09}, "dipole_e_Å": 0.01}]}, "structures": {"about": "Positions in Å of the reacting groups and the atoms that hold them, with the vacuum along +z. The slab is periodic in its plane, so two bonded atoms may be printed a cell apart. The minima and saddles are r²SCAN+rVV10's.", "the path's start": "Ge11 8.29 7.83 15.06; Ge12 10.73 7.74 14.57; Ge15 8.43 11.42 15.01; Si24 11.45 5.64 13.80; Si27 7.83 9.63 13.53; Si28 11.48 9.81 13.74; Sn145 7.58 9.70 16.89; H146 5.88 9.51 17.13; H147 8.34 9.57 18.44", "the saddle": "Ge11 8.20 7.74 14.96; Ge12 10.68 7.80 14.70; Ge15 8.59 11.39 14.94; Si24 11.45 5.67 13.86; Si27 7.77 9.60 13.56; Si28 11.46 9.79 13.68; Sn145 8.77 9.42 16.97; H146 8.64 9.03 18.67; H147 10.51 8.86 16.58", "the path's end": "Ge11 8.44 7.68 14.96; Ge12 10.96 7.68 14.96; Ge15 8.55 11.54 14.81; Si24 11.43 5.67 13.78; Si27 7.81 9.58 13.62; Si28 11.47 9.73 13.84; Sn145 7.87 9.65 16.72; H146 9.52 9.57 17.36; H147 11.40 7.65 16.43"}, "run_times": ["relaxations with the learned potential PET-MAD and D3(BJ) (147 atoms): 41 s on 8 vCPUs (AMD EPYC).", "r²SCAN+rVV10 relaxation in VASP, with the learned potential PET-MAD choosing the steps, 10 runs (147 to 149 atoms): 985 to 10,169 s each on 32 vCPUs (AMD EPYC, Intel Xeon).", "r²SCAN+rVV10 single point in VASP, after a rough start in RPBE, 10 runs (147 atoms): 2,296 to 9,323 s each on 32 vCPUs (AMD EPYC, Intel Xeon).", "search for the step's paths with the learned potential PET-MAD and D3(BJ) (147 atoms): 2,095 s on 16 vCPUs (AMD EPYC).", "r²SCAN+rVV10 search for saddles and their ends in VASP, with the learned potential PET-MAD choosing the steps (147 atoms): 30,897 s on 32 vCPUs (AMD EPYC).", "rev-vdW-DF2 single point in VASP, after a rough start in RPBE (147 atoms): 680 s on 32 vCPUs (AMD EPYC).", "RPBE single point in VASP, after a rough start in RPBE (147 atoms): 591 s on 32 vCPUs (AMD EPYC).", "HSE06-D3(BJ) single point in VASP, after a rough start in RPBE, 5 runs (147 atoms): 1,376 to 4,755 s each on 32 vCPUs (AMD EPYC, Intel Xeon).", "rev-vdW-DF2 single point in VASP, after a rough start in RPBE, 4 runs (147 atoms): 1,014 to 1,736 s each on 16 vCPUs (AMD EPYC, Intel Xeon).", "RPBE single point in VASP, after a rough start in RPBE, 4 runs (147 atoms): 666 to 1,077 s each on 16 vCPUs (AMD EPYC).", "r²SCAN+rVV10 force constants by finite differences in VASP, 4 runs (147 atoms): 9,156 to 12,241 s each on 32 vCPUs (AMD EPYC, Intel Xeon).", "search for the lowest product with the learned potential PET-MAD and D3(BJ) (147 atoms): 430 s on 16 vCPUs (AMD EPYC)."]}